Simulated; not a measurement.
{"series": "On amorphous AlOF, a compound of Al hands one Cl to one Al atom, and leaves with one of the surface's halogen atoms", "what_changes": "the ligands that stay", "about": "These values are gathered from the members' own records, and the series may have further members that aren't given here. A pair of members is compared in the methods that have both. The methods disagree on it if two put it in opposite orders, each by more than any stated margin, and it's otherwise too close to tell if one is within that margin. Signs are counted likewise. A percentage is null where the mean size is within the margin. Agreement between methods doesn't show that they're right.", "quantities": [{"quantity": "the largest rise on the whole way from the reactants to the products, any desorption included, in eV", "methods_and_checks": ["A model of a step in thermal atomic layer etching. Materials and reagents are varied systematically, so this pair needn't be a known or workable etch. A star marks what is bound to the surface. Each gas is the one written molecule, though some would condense or form dimers, as those of Al and Ga do strongly. Plane-wave PAW DFT on slabs in the DFT code, with no zero-point terms. A learned potential proposed the structures, r²SCAN+rVV10 converged them, and any other method is a single point on those. This sort missed our check against the temperatures at which chlorosilanes begin to exchange Cl for F on fluoride powders, which tests only an order. Over 14 cases, the path's highest point over the free reagent in r²SCAN+rVV10 put 16 of 22 like pairs (73%) in the measured order, where the mark was 75% and chance gives 50%. No other reagent or sort of surface was tested. Si(CH₃)₄, which doesn't react, lay above SiCl₄ on 5 of the 5 fluorides that have both values, where the mark was 5 of 6. No single step's measured barrier was found. RPBE has no dispersion term, so can put a state that dispersion binds, as it does a large adsorbed molecule, far too high. The methods' agreement is therefore also counted without it. A search with twice the effort and another seed led DFT to a highest saddle or a product over 0.1 eV lower in 8 of 28 repeated cases (by up to 1.19 eV), and to another sort of outcome in 3. On bare oxides alone, it found a lower one in 4 of 7. "], "members": [{"member": "AlCl(CH₃)₂", "note": "F* + AlCl(CH₃)₂ → Cl* + AlF(CH₃)₂. Al goes to a terminal F of the same Al atom. The Al–F bond is already made at the path's start, and its forming may have a barrier. In r²SCAN+rVV10 this path's own products lie 0.2 eV above the saddle. No path was converged up to one of its minima, so a higher saddle may lie there. Its starting surface lies 0.2 eV above its lowest form. In r²SCAN+rVV10 it is the leaving molecule's desorption (with any later settling of the surface), after the exchange, from the most strongly bound state that was found, into which no path was calculated. Along the path alone it's 2.45 eV. It runs up to products 0.4 eV above their lowest form. Its own record lists a doubt.", "r²SCAN+rVV10": 2.62, "HSE06-D3(BJ)": 2.51, "rev-vdW-DF2": 2.35, "RPBE": 2.89, "ωB97M-V": 2.57}, {"member": "AlCl₂(CH₃)", "note": "F* + AlCl₂(CH₃) → Cl* + AlFCl(CH₃). Al goes to a bridging F of the same Al atom. In r²SCAN+rVV10 this path's own products lie 0.5 eV above the saddle. No path was converged up to one of its minima, so a higher saddle may lie there. In r²SCAN+rVV10 another proposed path, which wasn't followed, has a saddle 0.9 eV lower. Its starting surface lies 0.2 eV above its lowest form. In r²SCAN+rVV10 it is the leaving molecule's desorption (with any later settling of the surface), after the exchange, from the most strongly bound state that was found, into which no path was calculated. Along the path alone it's 2.34 eV. Its own record lists a doubt.", "r²SCAN+rVV10": 2.73, "HSE06-D3(BJ)": 2.63, "rev-vdW-DF2": 2.41, "RPBE": 2.75, "ωB97M-V": 2.68}, {"member": "AlCl₃", "note": "F* + AlCl₃ → Cl* + AlFCl₂. Al goes to a terminal F that isn't bonded to that Al atom. The Al–F bond is already made at the path's start, and its forming may have a barrier. In r²SCAN+rVV10 this path's own products lie 0.7 eV above the saddle. No path was converged up to one of its minima, so a higher saddle may lie there. Its path's highest saddle is another motion's. Only a part of the step has a saddle, so this path may rise further. Its starting surface lies 0.2 eV above its lowest form. In r²SCAN+rVV10 it is the leaving molecule's desorption (with any later settling of the surface), after the exchange, from the most strongly bound state that was found, into which no path was calculated. Along the path alone it's 2.32 eV. Its own record lists a doubt.", "r²SCAN+rVV10": 2.68, "HSE06-D3(BJ)": 2.59, "rev-vdW-DF2": 2.35, "RPBE": 1.6, "ωB97M-V": 2.63}], "agreement": {"margin": 0.03, "all methods but RPBE": {"on_each_member's_sign": {"agree": 3, "disagree": 0}, "on_each_pair's_order": {"agree": 2, "disagree": 0, "too_close_to_tell": 1}}, "all methods": {"on_each_member's_sign": {"agree": 3, "disagree": 0}, "on_each_pair's_order": {"agree": 1, "disagree": 2}}, "HSE06-D3(BJ) against r²SCAN+rVV10": {"on_each_member's_sign": {"agree": 3, "disagree": 0}, "on_each_pair's_order": {"agree": 3, "disagree": 0}, "mean_difference": -0.1, "mean_absolute_difference_as_percent_of_the_mean_size": 3.7, "mean_absolute_difference_in_changes_between_members_as_percent_of_their_mean_size": 18.2}, "rev-vdW-DF2 against r²SCAN+rVV10": {"on_each_member's_sign": {"agree": 3, "disagree": 0}, "on_each_pair's_order": {"agree": 2, "disagree": 0, "too_close_to_tell": 1}, "mean_difference": -0.307, "mean_absolute_difference_as_percent_of_the_mean_size": 11.5, "mean_absolute_difference_in_changes_between_members_as_percent_of_their_mean_size": 54.5}, "ωB97M-V against r²SCAN+rVV10": {"on_each_member's_sign": {"agree": 3, "disagree": 0}, "on_each_pair's_order": {"agree": 3, "disagree": 0}, "mean_difference": -0.05, "mean_absolute_difference_as_percent_of_the_mean_size": 1.9, "mean_absolute_difference_in_changes_between_members_as_percent_of_their_mean_size": 0.0}, "RPBE against r²SCAN+rVV10": {"on_each_member's_sign": {"agree": 3, "disagree": 0}, "on_each_pair's_order": {"agree": 1, "disagree": 2}, "mean_difference": -0.263, "mean_absolute_difference_as_percent_of_the_mean_size": 17.1, "mean_absolute_difference_in_changes_between_members_as_percent_of_their_mean_size": 1227.3}}}, {"quantity": "the adsorption energy, in eV", "methods_and_checks": ["A model of a step in thermal atomic layer etching. Materials and reagents are varied systematically, so this pair needn't be a known or workable etch. A star marks what is bound to the surface. Each gas is the one written molecule, though some would condense or form dimers, as those of Al and Ga do strongly. Plane-wave PAW DFT on slabs in the DFT code, with no zero-point terms. A learned potential proposed the structures, r²SCAN+rVV10 converged them, and any other method is a single point on those. This sort missed our check against the temperatures at which chlorosilanes begin to exchange Cl for F on fluoride powders, which tests only an order. Over 14 cases, the path's highest point over the free reagent in r²SCAN+rVV10 put 16 of 22 like pairs (73%) in the measured order, where the mark was 75% and chance gives 50%. No other reagent or sort of surface was tested. Si(CH₃)₄, which doesn't react, lay above SiCl₄ on 5 of the 5 fluorides that have both values, where the mark was 5 of 6. No single step's measured barrier was found. RPBE has no dispersion term, so can put a state that dispersion binds, as it does a large adsorbed molecule, far too high. The methods' agreement is therefore also counted without it. A search with twice the effort and another seed led DFT to a highest saddle or a product over 0.1 eV lower in 8 of 28 repeated cases (by up to 1.19 eV), and to another sort of outcome in 3. On bare oxides alone, it found a lower one in 4 of 7. "], "members": [{"member": "AlCl(CH₃)₂", "note": "F* + AlCl(CH₃)₂ → Cl* + AlF(CH₃)₂. The gas is bound as an adduct, by its Al to the surface's F. Its starting surface lies 0.2 eV above its lowest form. Its own record lists a doubt.", "r²SCAN+rVV10": -2.2, "HSE06-D3(BJ)": -2.18, "rev-vdW-DF2": -2.02, "RPBE": -1.3, "ωB97M-V": -2.17}, {"member": "AlCl₂(CH₃)", "note": "F* + AlCl₂(CH₃) → Cl* + AlFCl(CH₃). The gas is bound as an adduct, by its Al to the surface's F. Its starting surface lies 0.2 eV above its lowest form. Its own record lists a doubt.", "r²SCAN+rVV10": -2.25, "HSE06-D3(BJ)": -2.24, "rev-vdW-DF2": -2.03, "RPBE": -1.25, "ωB97M-V": -2.22}, {"member": "AlCl₃", "note": "F* + AlCl₃ → Cl* + AlFCl₂. The gas is bound as an adduct, by its Al to the surface's F. Its starting surface lies 0.2 eV above its lowest form. Its own record lists a doubt.", "r²SCAN+rVV10": -2.22, "HSE06-D3(BJ)": -2.2, "rev-vdW-DF2": -1.97, "RPBE": -1.15, "ωB97M-V": -2.19}], "agreement": {"margin": 0.03, "all methods but RPBE": {"on_each_member's_sign": {"agree": 3, "disagree": 0}, "on_each_pair's_order": {"agree": 0, "disagree": 0, "too_close_to_tell": 3}}, "all methods": {"on_each_member's_sign": {"agree": 3, "disagree": 0}, "on_each_pair's_order": {"agree": 0, "disagree": 1, "too_close_to_tell": 2}}, "HSE06-D3(BJ) against r²SCAN+rVV10": {"on_each_member's_sign": {"agree": 3, "disagree": 0}, "on_each_pair's_order": {"agree": 1, "disagree": 0, "too_close_to_tell": 2}, "mean_difference": 0.0167, "mean_absolute_difference_as_percent_of_the_mean_size": 0.7, "mean_absolute_difference_in_changes_between_members_as_percent_of_their_mean_size": 20.0}, "rev-vdW-DF2 against r²SCAN+rVV10": {"on_each_member's_sign": {"agree": 3, "disagree": 0}, "on_each_pair's_order": {"agree": 0, "disagree": 0, "too_close_to_tell": 3}, "mean_difference": 0.217, "mean_absolute_difference_as_percent_of_the_mean_size": 9.7, "mean_absolute_difference_in_changes_between_members_as_percent_of_their_mean_size": 140.0}, "ωB97M-V against r²SCAN+rVV10": {"on_each_member's_sign": {"agree": 3, "disagree": 0}, "on_each_pair's_order": {"agree": 1, "disagree": 0, "too_close_to_tell": 2}, "mean_difference": 0.03, "mean_absolute_difference_as_percent_of_the_mean_size": 1.3, "mean_absolute_difference_in_changes_between_members_as_percent_of_their_mean_size": 0.0}, "RPBE against r²SCAN+rVV10": {"on_each_member's_sign": {"agree": 3, "disagree": 0}, "on_each_pair's_order": {"agree": 0, "disagree": 1, "too_close_to_tell": 2}, "mean_difference": 0.99, "mean_absolute_difference_as_percent_of_the_mean_size": 44.5, "mean_absolute_difference_in_changes_between_members_as_percent_of_their_mean_size": 340.0}}}, {"quantity": "the reaction energy, in eV", "methods_and_checks": ["A model of a step in thermal atomic layer etching. Materials and reagents are varied systematically, so this pair needn't be a known or workable etch. A star marks what is bound to the surface. Each gas is the one written molecule, though some would condense or form dimers, as those of Al and Ga do strongly. Plane-wave PAW DFT on slabs in the DFT code, with no zero-point terms. A learned potential proposed the structures, r²SCAN+rVV10 converged them, and any other method is a single point on those. This sort missed our check against the temperatures at which chlorosilanes begin to exchange Cl for F on fluoride powders, which tests only an order. Over 14 cases, the path's highest point over the free reagent in r²SCAN+rVV10 put 16 of 22 like pairs (73%) in the measured order, where the mark was 75% and chance gives 50%. No other reagent or sort of surface was tested. Si(CH₃)₄, which doesn't react, lay above SiCl₄ on 5 of the 5 fluorides that have both values, where the mark was 5 of 6. No single step's measured barrier was found. RPBE has no dispersion term, so can put a state that dispersion binds, as it does a large adsorbed molecule, far too high. The methods' agreement is therefore also counted without it. A search with twice the effort and another seed led DFT to a highest saddle or a product over 0.1 eV lower in 8 of 28 repeated cases (by up to 1.19 eV), and to another sort of outcome in 3. On bare oxides alone, it found a lower one in 4 of 7. "], "members": [{"member": "AlCl(CH₃)₂", "note": "F* + AlCl(CH₃)₂ → Cl* + AlF(CH₃)₂. The surfaces before and after are each in the lowest form that was found with the ligand on that atom, and not the path's own. In that form, 1 of the surface's own O has changed site. That state's energy includes this, on which the methods can differ much. Any moves count from a rebuilt surface, 0.21 eV below the prepared one in r²SCAN+rVV10, in which the Al atom has 4 F and 2 O as neighbours. An O and an F have also traded sites about 5 Å from that atom, which gives 0.05 eV of that gain. Its own record lists a doubt.", "r²SCAN+rVV10": 0.07, "rev-vdW-DF2": 0.08, "RPBE": 0.19, "HSE06-D3(BJ)": 0.03, "ωB97M-V": 0.06}, {"member": "AlCl₂(CH₃)", "note": "F* + AlCl₂(CH₃) → Cl* + AlFCl(CH₃). The surfaces before and after are each in the lowest form that was found with the ligand on that atom, and not the path's own. In that form, 1 of the surface's own O has changed site. That state's energy includes this, on which the methods can differ much. Any moves count from a rebuilt surface, 0.21 eV below the prepared one in r²SCAN+rVV10, in which the Al atom has 4 F and 2 O as neighbours. An O and an F have also traded sites about 5 Å from that atom, which gives 0.05 eV of that gain. Its own record lists a doubt.", "r²SCAN+rVV10": 0.04, "rev-vdW-DF2": 0.07, "RPBE": 0.17, "HSE06-D3(BJ)": 0.01, "ωB97M-V": 0.04}, {"member": "AlCl₃", "note": "F* + AlCl₃ → Cl* + AlFCl₂. The surfaces before and after are each in the lowest form that was found with the ligand on that atom, and not the path's own. In that form, 1 of the surface's own O has changed site. That state's energy includes this, on which the methods can differ much. Any moves count from a rebuilt surface, 0.21 eV below the prepared one in r²SCAN+rVV10, in which the Al atom has 4 F and 2 O as neighbours. An O and an F have also traded sites about 5 Å from that atom, which gives 0.05 eV of that gain. Its own record lists a doubt.", "r²SCAN+rVV10": 0.05, "rev-vdW-DF2": 0.08, "RPBE": 0.18, "HSE06-D3(BJ)": 0.02, "ωB97M-V": 0.05}], "agreement": {"margin": 0.03, "all methods but RPBE": {"on_each_member's_sign": {"agree": 0, "disagree": 0, "too_close_to_tell": 3}, "on_each_pair's_order": {"agree": 0, "disagree": 0, "too_close_to_tell": 3}}, "all methods": {"on_each_member's_sign": {"agree": 0, "disagree": 0, "too_close_to_tell": 3}, "on_each_pair's_order": {"agree": 0, "disagree": 0, "too_close_to_tell": 3}}, "rev-vdW-DF2 against r²SCAN+rVV10": {"on_each_member's_sign": {"agree": 3, "disagree": 0}, "on_each_pair's_order": {"agree": 0, "disagree": 0, "too_close_to_tell": 3}, "mean_difference": 0.0233, "mean_absolute_difference_as_percent_of_the_mean_size": 43.8, "mean_absolute_difference_in_changes_between_members_as_percent_of_their_mean_size": null}, "HSE06-D3(BJ) against r²SCAN+rVV10": {"on_each_member's_sign": {"agree": 0, "disagree": 0, "too_close_to_tell": 3}, "on_each_pair's_order": {"agree": 0, "disagree": 0, "too_close_to_tell": 3}, "mean_difference": -0.0333, "mean_absolute_difference_as_percent_of_the_mean_size": 62.5, "mean_absolute_difference_in_changes_between_members_as_percent_of_their_mean_size": null}, "ωB97M-V against r²SCAN+rVV10": {"on_each_member's_sign": {"agree": 3, "disagree": 0}, "on_each_pair's_order": {"agree": 0, "disagree": 0, "too_close_to_tell": 3}, "mean_difference": -0.00333, "mean_absolute_difference_as_percent_of_the_mean_size": 6.3, "mean_absolute_difference_in_changes_between_members_as_percent_of_their_mean_size": null}, "RPBE against r²SCAN+rVV10": {"on_each_member's_sign": {"agree": 3, "disagree": 0}, "on_each_pair's_order": {"agree": 0, "disagree": 0, "too_close_to_tell": 3}, "mean_difference": 0.127, "mean_absolute_difference_as_percent_of_the_mean_size": 237.5, "mean_absolute_difference_in_changes_between_members_as_percent_of_their_mean_size": null}}}]}